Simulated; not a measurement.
{"formula": "K3Cr2P3S12", "space_group": "P2_1/c", "property": "a calculation that gave no result", "of": "relaxed structure and ground state", "method": {"name": "r²SCAN-L", "program": "VASP 6.6.1", "in_general": "The crystal is relaxed with density functional theory in VASP, a plane-wave PAW code, using r²SCAN-L, a meta-GGA functional that takes the density's Laplacian in place of the orbitals' kinetic energy, with spin. DFT starts from a learned potential's guess (PET-MAD or PET-OMat) where that lies near the starting structure, and from the starting structure too where the guess goes far. A few collinear magnetic orders are tried wherever a moment survives, and the relaxation keeps the starting symmetry unless such an order lowers it. All this is at 0 K, for perfectly ordered crystals, without zero-point energy, spin–orbit coupling, a Hubbard U or long-range dispersion forces. VASP gives the energies, forces and stresses, and our own optimiser moves the atoms and the cell, with the stress corrected for the finite cutoff. With moments it converges badly in VASP at these settings. In our tests on 16 small magnets a tenth of its runs failed, and only four crystals had a result after four or more hours on 16 CPUs. Four elements that it doesn't take here converged in it to energies that seem too low by over 0.1 eV per atom, and a compound could do the same."}, "notes": ["Its times may leave out other runs that it had begun."], "structure": {"relaxed_in": null, "starting_structure": "a measured one from the Crystallography Open Database", "before_relaxation": {"space_group": "P2_1/c", "cell": {"a": 9.733, "b": 12.061, "c": 19.311, "beta": 112.65}, "sites": [["K", "4e", 0.2, 0.1284, 0.203], ["K", "4e", 0.279, 0.0841, 0.551], ["K", "4e", 0.29, 0.1001, 0.886], ["Cr", "4e", 0.218, 0.7272, 0.781], ["Cr", "4e", 0.2227, 0.7207, 0.6046], ["P", "4e", 0.027, 0.1618, 0.354], ["P", "4e", 0.244, 0.7408, 0.462], ["P", "4e", 0.487, 0.6349, 0.746], ["S", "4e", 0.064, 0.6675, 0.665], ["S", "4e", 0.071, 0.628, 0.067], ["S", "4e", 0.091, 0.607, 0.253], ["S", "4e", 0.103, 0.668, 0.876], ["S", "4e", 0.115, 0.609, 0.474], ["S", "4e", 0.247, 0.1703, 0.387], ["S", "4e", 0.286, 0.123, 0.722], ["S", "4e", 0.358, 0.684, 0.399], ["S", "4e", 0.381, 0.56, 0.64], ["S", "4e", 0.383, 0.679, 0.062], ["S", "4e", 0.395, 0.703, 0.233], ["S", "4e", 0.411, 0.582, 0.832]]}}, "notes_on_the_results": {"notes": ["It was stopped before it finished."]}, "run_times": {"this_calculation": ["The learned potential PET-OMat, first guess at the structure, which DFT may not use (80 atoms): 22 s on 4 vCPUs (AMD EPYC).", "VASP, r²SCAN-L single point, 2 runs (80 atoms, 4 k-points, spin-polarised, light settings): 61 to 89 min each on 16 vCPUs (AMD EPYC).", "The learned potential PET-OMat, finite-difference Hessian to precondition DFT's relaxation, 2 runs (80 atoms): 25 to 29 s each on 4 vCPUs (AMD EPYC).", "VASP, r²SCAN-L relaxation, unfinished, 2 runs (80 atoms, spin-polarised): 5.0 h (2 k-points) and 10 h (4 k-points) on 32 vCPUs (AMD EPYC).", "VASP, r²SCAN-L relaxation, with its SCF unconverged (80 atoms, 2 k-points, spin-polarised): 3.5 h on 32 vCPUs (AMD EPYC).", "VASP, check of an input that wasn't run, unfinished: 2 s on 32 vCPUs (AMD EPYC).", "Together these used 633 vCPU-hours."]}}